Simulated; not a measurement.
{"formula": "K3Na3PbCl8", "space_group": "R-3m", "property": "refractive index and optical absorption", "method": {"name": "r²SCAN+rVV10 by independent particles, moved to HSE06's gap, without excitons, local fields, phonons or spin–orbit coupling", "program": "dft", "known_error": "In our tests on 54 crystals with direct gaps over 1.2 eV, it missed the refractive index measured below the gap by 3% on average, while Abbe numbers were about a quarter too high, and absorption near the edge was often only half the measured."}, "notes": ["If p, d or f levels of Pb form a band edge, spin–orbit coupling mixes them, which can shrink the spread between polarisations.", "The onsets share the error of HSE06's gap. In our tests on ten halides of Tl or Pb, HSE06 without spin–orbit coupling missed the measured gap by 0.3 eV on average, either way.", "In our tests on five halides of Tl or Pb, HSE06's gap with the coupling was 0.4 to 1.0 eV narrower than the measured one.", "Coordinates of k are in the reciprocal axes of the conventional cell.", "The remaining notes are on the crystal's structure and ground state.", "Without spin–orbit coupling, the gap in r²SCAN+rVV10 of a halide of Tl or Pb is typically about 10% too narrow.", "With spin–orbit coupling a gap in r²SCAN+rVV10 is usually too narrow, so it needn't be nearer the real one than the gap without."], "caution": "Some of these results are doubtful; see the notes after them.", "values": {"refractive_index_at_long_wavelengths": 1.67, "electronic_permittivity": 2.79, "refractive_index_at_589_nm": 1.7, "birefringence_at_long_wavelengths": 0.007, "birefringence_at_589_nm": 0.008, "abbe_number": 32, "onset_of_direct_absorption_at_1_per_μm_eV": 5.27, "onset_above_band_gap_eV": 0.28, "onset_of_direct_absorption_at_10_per_μm_eV": 5.37, "direct_absorption_at_589_nm_per_μm": 0, "efficiency_of_an_ideal_solar_cell_0.5_μm_thick_by_direct_absorption_percent": 0.0}, "structure": {"cell": {"a": 8.216, "c": 21.304}, "sites": [["K", "9d", 0.5, 0, 0.5], ["Na", "9e", 0.5, 0, 0], ["Pb", "3a", 0, 0, 0], ["Cl", "6c", 0, 0, 0.2598], ["Cl", "18h", 0.1689, 0.8311, 0.0743]], "relaxed_in": "r²SCAN+rVV10", "starting_structure": "a calculated one from the Alexandria database"}, "ground_state": {"method": "r²SCAN+rVV10", "program": "dft", "energy_above_hull_meV_per_atom": 37, "magnetic_order": "none"}, "notes_on_the_results": {"notes": ["Every transition is moved up by 0.60 eV, which makes the least direct gap 5.27 eV, as in HSE06. The band gap in HSE06 is 4.99 eV, and without phonons nothing is absorbed between the two.", "The transition across r²SCAN+rVV10's least direct gap, at the zone-boundary point k = (0, 0, 1.5), is allowed: its Kane energy 2|p|²/m is 1.19 eV, as a mean over polarisations (0.00 across c and 3.6 along c).", "Some polarisation reaches 1 per μm at 5.27 eV, and at 5.35 eV all of them do, a spread of 0.08 eV. By axis, it is first reached at 5.35 eV across c and 5.27 eV along c.", "Up to 12 eV, the mean ε₂, smoothed by 0.1 eV, has peaks of 2.1 at 6.0 eV, 3.9 at 7.2 eV, 3.2 at 9.1 eV and 3.4 at 10.2 eV.", "Spin–orbit coupling, which is left out, narrows the least direct gap by 0.62 eV, and may move the onsets by as much."]}, "run_times": {"this_property": ["HSE06 single point with band energies (15 atoms, 16 k-points, bands at 3 k-points): 11 s on 16 vCPUs (AMD EPYC).", "r²SCAN+rVV10 single point with independent-particle optics (15 atoms, 50 k-points, 136 bands, k·p interpolation between the k-points): 60 s on 4 vCPUs (Intel Xeon).", "r²SCAN+rVV10 single point with independent-particle optics (15 atoms, 50 k-points, 1 k-point for the optics, 42 empty bands): 33 s on 4 vCPUs (Intel Xeon).", "Together these used 9.1 vCPU-minutes."]}}